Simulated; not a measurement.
{"formula": "BaSrPdO3", "space_group": "C2/m", "property": "Seebeck coefficient against doping and temperature", "of": {"carriers": "holes"}, "method": {"name": "Boltzmann equation at a constant relaxation time, on r²SCAN's bands with spin–orbit coupling", "program": "The DFT code and BoltzTraP2 26.3.1", "known_error": "In our tests on 18 doped crystals with gaps under 1 eV in r²SCAN, it missed 76 measured coefficients by 24 μV/K in the median, and nine in ten by under 100."}, "notes": ["BoltzTraP2 interpolated the bands from 459 k-points that symmetry leaves distinct, and misses further points near the edges by about 1 meV.", "The undoped values hang on the gap, and the coefficient above all on the assumption that electrons and holes have the same relaxation time. At 300 K they hold only for a perfect crystal, since a real one's defects can outnumber so few carriers. At 300 K the coefficient can be tens of μV/K off, since the sums count no state over 18 kT from the Fermi level.", "Each mass is that of one parabolic band with as many holes and the same conductivity or Seebeck coefficient. Those are of the holes alone, and count the undoped crystal's own among them.", "While one sign of carrier conducts, the coefficient depends on how the relaxation time changes with energy, and not on its length. The second set of values has scattering in proportion to the density of states, which in doped crystals missed measurements by more, nearly always falling short, and sometimes had the wrong sign.", "Doping only moves the Fermi level in the static crystal's bands, which is crude at 10²¹ per cm³. Phonon drag and polarons are left out, and whether the crystal can be so doped or so heated isn't calculated."], "caution": "Some of these results are doubtful; see the notes after them.", "structure": {"cell": {"a": 13.551, "b": 4.036, "c": 7.42, "beta": 105.82}, "sites": [["Ba", "4i", 0.1448, 0, 0.0749], ["Sr", "4i", 0.1473, 0, 0.5712], ["Pd", "4i", 0.4994, 0, 0.7402], ["O", "4i", 0.0005, 0, 0.7221], ["O", "4i", 0.3412, 0, 0.6598], ["O", "4i", 0.3433, 0, 0.1838]], "relaxed_in": "r²SCAN", "starting_structure": "a calculated one from the Alexandria database"}, "values": {"net_doping_per_cm3": [1e+18, 1e+19, 1e+20, 1e+21], "seebeck_coefficient_microvolt_per_K": {"300 K": [675, 477, 281, 118], "600 K": [-267, 411, 367, 180], "900 K": [-264, -198, 282, 214]}, "seebeck_coefficient_with_scattering_by_density_of_states_microvolt_per_K": {"300 K": [639, 441, 244, 78], "600 K": [-465, 179, 326, 151], "900 K": [-372, -355, 77, 180]}, "seebeck_coefficient_by_axis_microvolt_per_K": {"best conducting": {"300 K": [684, 486, 291, 128], "600 K": [-300, 401, 377, 187], "900 K": [-277, -215, 278, 220]}, "second": {"300 K": [642, 443, 245, 60], "600 K": [342, 482, 305, 113], "900 K": [144, 219, 324, 150]}, "third": {"300 K": [572, 374, 180, 93], "600 K": [-475, 4, 364, 265], "900 K": [-272, -247, 280, 414]}}, "conductivity_over_relaxation_time_1e18_per_ohm_m_s": {"300 K": [0.012, 0.12, 1.2, 12], "600 K": [0.095, 0.13, 1.2, 11], "900 K": [1.1, 0.97, 1.3, 11]}, "conductivity_over_relaxation_time_by_axis_1e18_per_ohm_m_s": {"best conducting": {"300 K": [0.028, 0.28, 2.8, 30], "600 K": [0.27, 0.35, 3.0, 31], "900 K": [3.2, 2.8, 3.6, 30]}, "second": {"300 K": [0.0078, 0.077, 0.75, 4.9], "600 K": [0.015, 0.052, 0.49, 3.7], "900 K": [0.11, 0.12, 0.36, 2.8]}, "third": {"300 K": [8.5e-05, 0.00083, 0.0069, 0.027], "600 K": [0.0017, 0.00083, 0.0043, 0.036], "900 K": [0.015, 0.013, 0.0094, 0.073]}}, "undoped_seebeck_coefficient_microvolt_per_K": {"300 K": -682, "600 K": -378, "900 K": -269}, "undoped_seebeck_coefficient_with_scattering_by_density_of_states_microvolt_per_K": {"300 K": -879, "600 K": -504, "900 K": -373}, "undoped_seebeck_coefficient_by_axis_microvolt_per_K": {"best conducting": {"300 K": -748, "600 K": -402, "900 K": -282}, "second": {"300 K": 446, "600 K": 219, "900 K": 135}, "third": {"300 K": -939, "600 K": -479, "900 K": -274}}, "undoped_conductivity_over_relaxation_time_1e18_per_ohm_m_s": {"300 K": 0.00019, "600 K": 0.11, "900 K": 1.1}, "undoped_conductivity_over_relaxation_time_by_axis_1e18_per_ohm_m_s": {"best conducting": {"300 K": 0.00053, "600 K": 0.32, "900 K": 3.3}, "second": {"300 K": 3.3e-05, "600 K": 0.013, "900 K": 0.11}, "third": {"300 K": 8.1e-06, "600 K": 0.0023, "900 K": 0.015}}, "undoped_carriers_of_each_sign_per_cm3": {"300 K": 2800000000000000.0, "600 K": 1.7e+18, "900 K": 1.8e+19}, "fermi_level_below_the_valence_band_top_eV": {"300 K": [-0.14, -0.08, -0.02, 0.07], "600 K": [-0.29, -0.22, -0.1, 0.05], "900 K": [-0.32, -0.3, -0.19, 0.01]}, "conductivity_mass_in_electron_masses": {"300 K": [2.3, 2.3, 2.3, 2.4], "600 K": [2.4, 2.4, 2.4, 2.5], "900 K": [2.5, 2.5, 2.5, 2.6]}, "seebeck_mass_in_electron_masses": {"300 K": [4.1, 4.1, 4.1, 4.4], "600 K": [4.1, 4.1, 4.1, 4.0], "900 K": [3.8, 3.8, 3.8, 3.6]}, "highest_power_factor_over_relaxation_time_1e10_W_per_m_K2_s": {"300 K": 16, "600 K": 37, "900 K": 50}, "doping_at_that_power_factor_per_cm3": {"300 K": 1e+21, "600 K": 1e+21, "900 K": 1e+21}, "seebeck_coefficient_at_that_power_factor_microvolt_per_K": {"300 K": 118, "600 K": 180, "900 K": 214}, "gap_of_these_bands_eV": 0.56}, "ground_state": {"method": "r²SCAN", "program": "dft", "energy_above_hull_meV_per_atom": 3, "magnetic_order": "none"}, "notes_on_the_results": {"notes": ["The undoped crystal's own electrons and holes change the coefficient by 10 μV/K or more up to 10¹⁹ per cm³ at 600 K and up to 10²⁰ at 900 K, and the second set's often at heavier doping and lower temperature too. Those values, of which some even have their sign reversed, hang on the gap, and on giving electrons and holes the same relaxation time. r²SCAN usually makes a gap too narrow. HSE06 gives these bands a gap of 2.01 eV.", "The bands have a gap of 0.56 eV, against a gap of 0.55 eV without spin–orbit coupling.", "Within 0.3 eV of their top, the valence bands have maxima at the zone-boundary point k = (0.5, 0.5, 0) (one valley), at the zone-boundary point k = (0.5, 0.5, 0) (one valley, 0.10 eV lower) and at the zone-boundary point k = (0.5, 0.5, −0.5) (one valley, 0.25 eV lower). Here k is in the reciprocal axes of the conventional cell. Valleys with a barrier of under 15 meV between them count as one.", "The values without an axis are for grains of all orientations side by side. In so low a symmetry the axes are the conductivity's principal ones, which are found anew at each doping and temperature. It can conduct under 5% as well along the second and along the third as it does at best, so the coefficient there is of little use, and a few carriers of the other sign can set it.", "The highest power factor is sought among the dopings of 10¹⁷ to 10²¹ per cm³ that give the coefficient the carriers' own sign, and leave the Fermi level within 0.5 eV of the gap. At 300, 600 and 900 K it is still rising at one of those limits.", "The remaining notes are on the crystal's structure and ground state.", "In our tests on compounds of Rh, Ir, Pd, Pt or Au with oxygen or a halogen, so narrow a gap in r²SCAN was typically 45 to 65% narrower than HSE06's, which may itself be too wide."]}, "run_times": {"this_property": ["r²SCAN+SOC single point with band energies, 3 runs (12 atoms, 108 k-points): from 21 s (bands at 58 k-points) to 56 s (bands at 255 k-points) on 16 vCPUs (AMD EPYC), summing to 1.9 min.", "BoltzTraP2, band interpolation and Boltzmann transport (12 atoms, 9 bands, 459 irreducible k-points): 6 s on 4 vCPUs (AMD EPYC).", "BoltzTraP2, band interpolation and search for valleys (12 atoms, 9 bands, 459 irreducible k-points): 4 s on 4 vCPUs (AMD EPYC).", "Together these used 31 vCPU-minutes."]}}